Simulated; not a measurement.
{"formula": "SrBi2PtO6", "space_group": "R3", "property": "electric field gradients and quadrupole couplings", "method": {"name": "r²SCAN", "program": "dft", "known_error": "In our tests on 74 crystals, 83 quadrupole couplings of various elements lay typically 10% from the measured ones, and within 25% four times in five, though small ones can be far off."}, "notes": ["The gradients are for atoms at rest. Vzz is the tensor's principal value of largest size. A coupling is the size of eQVzz/h, for the isotope's tabulated quadrupole moment Q (Stone, IAEA, INDC(NDS)-0833, 2021, and for Bi arXiv:2503.19488). A site's number counts its element's sites in the structure's order. The gradients are calculated with harder PAW data than usual, which can change the gradients at elements other than Bi by about a tenth.", "Spin–orbit coupling is left out, which can move the gradients at and beside Bi and Pt. In our tests it moved some heavy elements' by next to nothing, and Bi's in Bi₂Se₃ by over half.", "The remaining notes are on the crystal's structure and ground state.", "In our tests on compounds of Rh, Ir, Pd, Pt or Au with oxygen or a halogen, the gap in r²SCAN was typically 30 to 50% narrower than HSE06's, which may itself be too wide.", "With spin–orbit coupling a gap in r²SCAN is usually too narrow, so it needn't be nearer the real one than the gap without."], "caution": "Some of these results are doubtful; see the notes after them.", "values": {"sites": {"Sr": {"Vzz_1e21_V_per_m2": 5.38, "asymmetry": 0.0, "isotope": "87Sr", "quadrupole_coupling_size_MHz": 39.7, "highest_NQR_line_MHz": 6.61}, "Bi1": {"Vzz_1e21_V_per_m2": -7.61, "asymmetry": 0.0, "Vzz_axis": "along c", "isotope": "209Bi", "quadrupole_coupling_size_MHz": 77.7, "highest_NQR_line_MHz": 12.9}, "Bi2": {"Vzz_1e21_V_per_m2": -14.7, "asymmetry": 0.0, "Vzz_axis": "along c", "isotope": "209Bi", "quadrupole_coupling_size_MHz": 150, "highest_NQR_line_MHz": 25.0}, "Pt": {"Vzz_1e21_V_per_m2": null}, "O1": {"Vzz_1e21_V_per_m2": 9.33, "asymmetry": 0.96, "isotope": "17O", "quadrupole_coupling_size_MHz": 5.78, "highest_NQR_line_MHz": 1.54}, "O2": {"Vzz_1e21_V_per_m2": -8.24, "asymmetry": 0.88, "isotope": "17O", "quadrupole_coupling_size_MHz": 5.1, "highest_NQR_line_MHz": 1.37}}}, "structure": {"cell": {"a": 5.921, "c": 14.922}, "sites": [["Sr", "3a", 0, 0, 0], ["Bi", "3a", 0, 0, 0.2189], ["Bi", "3a", 0, 0, 0.7287], ["Pt", "3a", 0, 0, 0.5209], ["O", "9b", 0.0181, 0.7531, 0.6064], ["O", "9b", 0.0601, 0.3332, 0.1185]], "relaxed_in": "r²SCAN", "starting_structure": "a calculated one from the Alexandria database"}, "ground_state": {"method": "r²SCAN", "program": "dft", "energy_above_hull_meV_per_atom": 116, "magnetic_order": "none"}, "notes_on_the_results": {"notes": ["In 10²¹ V/m², Vzz comes out as +2.48 (asymmetry 0.00) at Pt. That isn't given as a value, since it's what is left of large parts that cancel, on which our codes have disagreed.", "By Löwdin's projections, Bi1's p orbital along the axis of Vzz holds 0.56 electrons, and the two across it 0.54 each on average; Bi2's p orbital along the axis of Vzz holds 0.58 electrons, and the two across it 0.54 each on average. These counts move charge from anions to cations, so they compare only between sites with like neighbours, and to about 0.03 electron. In our tests an imbalance of under 0.2 electron followed the gradient poorly.", "Where the asymmetry is near 1, Vzz's sign and axis say little."]}, "run_times": {"this_property": ["r²SCAN single point with electric field gradients (10 atoms, 320 k-points, 800 eV cutoff): 36 s on 4 vCPUs (AMD EPYC).", "r²SCAN single point (10 atoms, 320 k-points): 19 s on 4 vCPUs (AMD EPYC).", "Together these used 3.7 vCPU-minutes."]}}